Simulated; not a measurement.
{"formula": "GdGa3(BO3)4", "space_group": "R32", "property": "effective masses", "method": {"name": "r²SCAN without spin–orbit coupling or phonons, as the bare bands' conductivity masses, averaged over each edge's carriers at 300 K", "program": "The DFT code and BoltzTraP2 26.3.1"}, "notes": ["A carrier's mass is the harmonic mean over directions.", "The distance to the next band is the least at one k-point, among the states within 0.1 eV of the edge.", "A density-of-states mass is that of one band with both spins which would hold as many carriers.", "Spin–orbit coupling on its heavy atoms can change the masses markedly.", "The moments are held in their order, which a real crystal may have lost at 300 K. Another order, even of nearly the same energy, can halve or double a heavy mass.", "Values are capped at 50 mₑ. A heavier mass is only rough, and the interpolation's noise can make it far too light.", "Coordinates of k are in the reciprocal axes of the conventional cell.", "The remaining notes are on the crystal's structure and ground state.", "The gap in r²SCAN is typically 20 to 30% too narrow, by our tests.", "r²SCAN can choose the wrong magnetic order, or give one to a crystal that really has none."], "caution": "Some of these results are doubtful; see the notes after them.", "values": {"electron_mass_mₑ": "over 50", "electron_masses_by_direction_mₑ": {"in the ab plane": "over 50", "along c": "over 50"}, "electron_density_of_states_mass_mₑ": 22, "effective_density_of_conduction_states_at_300_K_per_cm3": 2.5e+21, "conduction_bottom_at": "near k = (0, 0, 0.75)", "distance_to_the_next_conduction_band_of_its_spin_eV": 0.0, "distance_to_the_conduction_bottom_of_the_other_spin_eV": 1.18, "hole_mass_mₑ": 5.2, "hole_masses_by_direction_mₑ": {"in the ab plane": 4.0, "along c": 13}, "hole_density_of_states_mass_mₑ": 7.6, "effective_density_of_valence_states_at_300_K_per_cm3": 5.3e+20, "valence_top_at": "zone-boundary point k = (0, 1, 0.5)", "distance_to_the_next_valence_band_of_its_spin_eV": 0.27, "distance_to_the_valence_top_of_the_other_spin_eV": 0.0}, "structure": {"cell": {"a": 9.471, "c": 7.46}, "sites": [["Gd", "3a", 0, 0, 0], ["Ga", "9d", 0.5516, 0, 0], ["B", "3b", 0, 0, 0.5], ["B", "9e", 0.4458, 0, 0.5], ["O", "9e", 0.5913, 0, 0.5], ["O", "9e", 0.8543, 0, 0.5], ["O", "18f", 0.0276, 0.2137, 0.185]], "relaxed_in": "r²SCAN", "starting_structure": "a calculated one from the Materials Project"}, "ground_state": {"method": "r²SCAN", "program": "dft", "energy_above_hull_meV_per_atom": 0, "magnetic_order": "ferromagnetic", "kind_of_order_is_decided_in_this_method": false}, "notes_on_the_results": {"notes": ["Electrons, whose edge lies at a point near k = (0, 0, 0.75): 140 mₑ in the ab plane and 150 along c, with a harmonic mean of 140. Their density-of-states mass, that of one band with both spins which would hold as many carriers as all their valleys do, is 21.5 mₑ. At the edge's own wavevector, the next band of its spin lies 0.09 eV higher. Among the states within 0.1 eV of the edge, that vertical distance falls to zero. The other spin's edge lies about 1.18 eV higher.", "HSE06 puts the conduction bottom at Γ, so the electrons' masses may differ from these.", "The conduction bottom is probably gadolinium's empty 4f level, as it chiefly was in 161 of the 162 similar crystals with such heavy electrons whose edges we analysed. The electrons' masses then depend strongly on where that level falls, and in one repeat a second code's was nearly three times as heavy.", "The remaining notes are on the crystal's structure and ground state.", "The magnetic order is undecided, since the lowest states are too close to rank with confidence."], "on_the_method": {"known_error": "We have no test on magnets or on bands as narrow as its electrons' and holes', whose masses depend strongly on the functional, and whose real carriers often hop as small polarons."}}, "run_times": {"this_property": ["r²SCAN single point with band energies, 5 runs (20 atoms, 256 k-points, spin-polarised): from 9 s (bands at 1 k-point) to 1.8 min (bands at 320 k-points) on 16 vCPUs, summing to 4.3 min.", "BoltzTraP2, band interpolation and Boltzmann transport (20 atoms, 14 bands, 215 irreducible k-points): 9 s on 4 vCPUs (Intel Xeon).", "Together these used 69 vCPU-minutes."]}}